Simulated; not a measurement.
{"formula": "Ni3Zn22", "space_group": "C2/m", "property": "electric field gradients and quadrupole couplings", "method": {"name": "r²SCAN", "program": "our DFT code", "known_error": "In our tests on 74 crystals, 83 quadrupole couplings of various elements lay typically 10% from the measured ones, and within 25% four times in five, though small ones can be far off."}, "notes": ["The gradients are for atoms at rest. Vzz is the tensor's principal value of largest size. A coupling is the size of eQVzz/h, for the isotope's tabulated quadrupole moment Q (Stone, IAEA, INDC(NDS)-0833, 2021). A site's number counts its element's sites in the structure's order."], "caution": "Some of these results are doubtful; see the notes after them.", "structure": {"cell": {"a": 13.15, "b": 7.368, "c": 7.507, "beta": 110.83}, "sites": [["Ni", "2a", 0, 0, 0], ["Ni", "4i", 0.3427, 0, 0.5543], ["Zn", "4h", 0, 0.3238, 0.5], ["Zn", "4i", 0.0218, 0, 0.6751], ["Zn", "4i", 0.17, 0, 0.2835], ["Zn", "4i", 0.3141, 0, 0.8767], ["Zn", "4i", 0.352, 0, 0.2268], ["Zn", "8j", 0.0433, 0.3012, 0.189], ["Zn", "8j", 0.1568, 0.1805, 0.9615], ["Zn", "8j", 0.1913, 0.19, 0.5978]], "relaxed_in": "r²SCAN", "starting_structure": "a calculated one from the Materials Project"}, "values": {"sites": {"Ni1": {"Vzz_1e21_V_per_m2": null}, "Ni2": {"Vzz_1e21_V_per_m2": -1.14, "asymmetry": 0.57, "isotope": "61Ni", "quadrupole_coupling_size_MHz": 4.45, "highest_NQR_line_MHz": 2.34}, "Zn1": {"Vzz_1e21_V_per_m2": -4.14, "asymmetry": 0.82, "Vzz_axis": "at 35° to its shortest bond (to Zn)", "isotope": "67Zn", "quadrupole_coupling_size_MHz": 12.2, "highest_NQR_line_MHz": 3.33}, "Zn2": {"Vzz_1e21_V_per_m2": -4.56, "asymmetry": 0.46, "Vzz_axis": "along c (towards a neighbouring Ni)", "isotope": "67Zn", "quadrupole_coupling_size_MHz": 13.4, "highest_NQR_line_MHz": 3.88}, "Zn3": {"Vzz_1e21_V_per_m2": -8.24, "asymmetry": 0.55, "Vzz_axis": "towards a neighbouring Ni", "isotope": "67Zn", "quadrupole_coupling_size_MHz": 24.3, "highest_NQR_line_MHz": 6.94}, "Zn4": {"Vzz_1e21_V_per_m2": -3.54, "asymmetry": 0.73, "Vzz_axis": "towards a neighbouring Ni", "isotope": "67Zn", "quadrupole_coupling_size_MHz": 10.5, "highest_NQR_line_MHz": 2.89}, "Zn5": {"Vzz_1e21_V_per_m2": -5.51, "asymmetry": 0.2, "Vzz_axis": "along c (along its bonds to Ni and Zn)", "isotope": "67Zn", "quadrupole_coupling_size_MHz": 16.3, "highest_NQR_line_MHz": 4.84}, "Zn6": {"Vzz_1e21_V_per_m2": -6.24, "asymmetry": 0.71, "Vzz_axis": "towards a neighbouring Ni", "isotope": "67Zn", "quadrupole_coupling_size_MHz": 18.4, "highest_NQR_line_MHz": 5.12}, "Zn7": {"Vzz_1e21_V_per_m2": -3.99, "asymmetry": 0.76, "Vzz_axis": "towards a neighbouring Ni", "isotope": "67Zn", "quadrupole_coupling_size_MHz": 11.8, "highest_NQR_line_MHz": 3.24}, "Zn8": {"Vzz_1e21_V_per_m2": -5.07, "asymmetry": 0.95, "Vzz_axis": "at 31° to its shortest bond (to Ni)", "isotope": "67Zn", "quadrupole_coupling_size_MHz": 15.0, "highest_NQR_line_MHz": 3.99}}}, "ground_state": {"method": "r²SCAN", "program": "our DFT code", "energy_above_hull_meV_per_atom": 0, "magnetic_order": "none"}, "notes_on_the_results": {"notes": ["In 10²¹ V/m², Vzz comes out as −0.76 (asymmetry 0.17) at Ni1. That isn't given as a value, since it changes much with the k-points.", "The gradient at Ni2 is less sure than the known error says. In our repeats of gradients over 0.3 × 10²¹ V/m² that passed our other checks, our DFT code's and VASP's sizes differed by over a quarter at 17 of 48 sites of Ni and 12 of 44 of Ir, against 4% of all others.", "At Ni2, a coarser mesh of k-points may change the gradient by up to a quarter, or by 0.04 × 10²¹ V/m² where it is small.", "Where the asymmetry is near 1, Vzz's sign and axis say little."]}, "run_times": {"this_property": ["Our DFT code, r²SCAN single point with electric field gradients, 2 runs (25 atoms): 17 s (180 k-points) and 60 s (294 k-points) on 16 vCPUs."]}}